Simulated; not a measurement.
{"material": "A free film of monoclinic (P2₁/c) Hf0.5Zr0.5O2 with (011) faces, 8 layers of cations thick, in a 2×1 cell, at its crystal's own lattice, bare", "series": ["A free film of monoclinic (P2₁/c) Hf0.5Zr0.5O2 with (011) faces, 8 layers of cations thick, at its crystal's own lattice, bare. What changes is the cell, in which a larger one allows more reconstructions.", "A free film of a compound in the phase monoclinic (P2₁/c) with (011) faces, 8 layers of cations thick, in a 2×1 cell, at its crystal's own lattice, bare. What changes is the compound."], "method": "Plane-wave PAW DFT in VASP 6.6.1, with static nuclei and a 600 eV cutoff, on a neutral periodic film of Zr16Hf16O64 with 14 Å of vacuum and a dipole correction. It was cut from the crystal's r²SCAN+rVV10 structure (indexed on a cell of 5.107, 5.209 and 5.268 Å at 90.0°, 99.2° and 90.0°), with a face of 10.215 × 7.409 Å at 83.5°. Hf and Zr fill alternate planes, which cross the film. Energies are on a 1×2 k-mesh that is shifted off Γ. Levels are on a 1×2 one with Γ, which can miss a band's edge, and so are HSE06's energies, as differences from r²SCAN+rVV10's. One-shot HSE06 is HSE06's energy and levels on r²SCAN+rVV10's orbitals, without self-consistency. There is no vibrational energy, substrate or electrode. The learned potential PET-MAD, with an electrostatic term of ours, relaxed 1808 arrangements of a face on 3 cuts of the crystal, with the inside held, and then 48 whole films. With its steps, r²SCAN+rVV10 relaxed 1 structure. No larger cell was searched, and no other phase unless the film fell into it. Every atom was free, with no symmetry. The other functionals' values are single points on that structure and on its crystal's. By our own marks, a film keeps its phase if at most a twentieth of its middle layers' bonds break, as few are new, and as vectors they lie within 0.42 Å of the crystal's on average. A bond that moves by over 1.2 Å counts as broken.", "known_errors": ["r²SCAN+rVV10's bare surface energies, as means over Wulff shapes, against 17 measured on oxides, nearly all by calorimetry on powders: 28% off on average (our mark is 25%), and 7 are too large in size; the changes between them are 79% off (mark 50%), and 37 of 49 go the right way. This missed our marks. The measurements disagree too: monoclinic ZrO2 has 3.45 J/m² by its heat of solution (Radha et al., 2009), and 1.93 by that of adsorbing water (Drazin and Castro, 2015).", "r²SCAN+rVV10's shifts of the outer atoms, against 18 from diffraction on TiO2, Al2O3, MgO and ZnO: 64% off on average (our mark is 40%), and 12 are too large in size; 16 of 18 have the right sign. This missed our marks.", "The crystals' ionisation energies in HSE06, one-shot or self-consistent, against 9 from photoemission on oxides and GaN: 7% off on average (our mark is 10%), and 3 are too large in size; the changes between them are 71% off (mark 50%), and 24 of 27 go the right way. This missed our marks.", "A search with twice the effort, from another seed, found a lower form, by over 0.02 J/m², in 0 of 40 bare films that keep their phase. The largest gain was 0.00 J/m², or 0% of their mean surface energy.", "The records give the forms so found, but a film with no such start may have missed as much.", "In PBEsol, Quantum ESPRESSO's energies for each area differ from VASP's by 1.1% on average, in 82 of our bare films.", "On average over the 306 of our bare Hf0.5Zr0.5O2 films that had both, one-shot HSE06 differs from self-consistent HSE06 by 0.2% in the energy for each area, +0.05 eV (+0.6%) in the ionisation energy and +0.13 eV (+2.4%) in the gap."], "thickness_at_the_crystal's_density_nm": 1.47, "r²SCAN+rVV10_phase": "Of the 156 bonds that its middle has as cut, it has broken 0, and it has made 0 new. As vectors they lie 0.06 Å from the crystal's. The coordination there is 6.8. So it keeps its phase.", "energies": {"about": "The film's energy over that of its crystal, for the area of its two faces, so it's their mean.", "surface_energy_J_per_m2": {"r²SCAN+rVV10": 1.888, "r²SCAN": 1.666, "PBEsol": 1.559, "LDA": 1.757, "one-shot HSE06": 1.547, "spread_as_percent_of_the_main_value": 18}, "the_compound's_usual_phase": "monoclinic (P2₁/c)", "the_film's_energy_over_that_phase's_crystal_meV_per_cation": {"r²SCAN+rVV10": 553.7, "r²SCAN": 488.6, "PBEsol": 457.1, "LDA": 515.3, "one-shot HSE06": 453.6}}, "r²SCAN+rVV10_stress": {"about": "The film's stress beyond its crystal's, as the mean of its two faces. It's positive where a face would shrink, and x is along the cell's first axis.", "surface_stress_N_per_m": {"xx": -1.53, "yy": 2.06, "xy": 0.28}}, "levels_eV": {"the_top's_vacuum_over_the_bottom's": {"r²SCAN+rVV10": 0.0, "r²SCAN": 0.0, "PBEsol": 0.0, "LDA": 0.0}, "about_the_edges": "Against the vacuum beside each face. The film's own edges are its last filled and first empty levels, wherever in the film they lie. The crystal's edges are those of the bulk, placed by the mean potential at the middle layers' cations, so they leave out surface states and confinement.", "the_film's_own_edges": {"r²SCAN+rVV10": {"top": {"ionisation_energy": 6.29, "electron_affinity": 2.09}, "bottom": {"ionisation_energy": 6.3, "electron_affinity": 2.09}, "gap": 4.21}, "one-shot HSE06": {"top": {"ionisation_energy": 7.05, "electron_affinity": 1.65}, "bottom": {"ionisation_energy": 7.05, "electron_affinity": 1.65}, "gap": 5.4}}, "the_crystal's_edges": {"r²SCAN+rVV10": {"top": {"ionisation_energy": 6.31, "electron_affinity": 2.05}, "bottom": {"ionisation_energy": 6.32, "electron_affinity": 2.05}, "gap": 4.27}, "one-shot HSE06": {"top": {"ionisation_energy": 7.04, "electron_affinity": 1.6}, "bottom": {"ionisation_energy": 7.05, "electron_affinity": 1.6}, "gap": 5.45}}}, "r²SCAN+rVV10_structure": {"about": "Coordinations are Hoppe's effective ones, with their weighted bond lengths. An anion's charge is Bader's, with its hydrogens'. A face's anions are those down to 1.2 Å under its outer layer of cations.", "space_group_within_0.05_A": "P1", "its_cut_leaves_two_like_faces": true, "the_crystal": {"coordination": 6.7, "bond_A": 2.134, "bader_charge_e": 2.66, "anions": ["8 O on 3 cations at 2.09 Å, -1.31 e", "8 O on 4 cations at 2.20 Å, -1.36 e"]}, "layers_of_cations_from_the_top": {"coordination": [5.2, 6.5, 6.8, 6.8, 6.8, 6.8, 6.4, 5.3], "bond_A": [2.07, 2.131, 2.131, 2.136, 2.136, 2.132, 2.126, 2.07], "bader_charge_e": [2.59, 2.65, 2.66, 2.66, 2.66, 2.66, 2.65, 2.59]}, "spacings_between_them_A": [1.281, 2.264, 1.484, 2.18, 1.484, 2.282, 1.257], "their_changes_from_the_crystal's_percent": [-16.7, 5.7, -3.5, 1.7, -3.5, 6.5, -18.2], "each_face's_anions_and_any_foreign_ones_inside": {"top": ["2 O on 2 cations at 1.98 Å, -1.21 e", "8 O on 3 cations at 2.13 Å, -1.32 e"], "bottom": ["2 O on 2 cations at 1.98 Å, -1.22 e", "8 O on 3 cations at 2.12 Å, -1.32 e"]}, "cell_A": [[10.215, 0.0, 0.0], [0.842, 7.361, 0.0], [0.0, 0.0, 27.4]], "fractional_positions": {"O": "0.1289 0.4940 0.7442; 0.6289 0.4940 0.7442; 0.9164 0.1284 0.7405; 0.4164 0.1284 0.7405; 0.8777 0.6546 0.7342; 0.3777 0.6546 0.7342; 0.1243 0.8563 0.7079; 0.6243 0.8563 0.7079; 0.2058 0.1684 0.6969; 0.7058 0.1684 0.6969; 0.9590 0.3728 0.6689; 0.4590 0.3728 0.6689; 0.9047 0.8853 0.6632; 0.4047 0.8853 0.6632; 0.7224 0.5142 0.6579; 0.2224 0.5142 0.6579; 0.1587 0.9967 0.6106; 0.6587 0.9967 0.6106; 0.9776 0.6277 0.6056; 0.4776 0.6277 0.6056; 0.9250 0.1474 0.5998; 0.4250 0.1474 0.5998; 0.1758 0.3433 0.5690; 0.6758 0.3433 0.5690; 0.2525 0.6629 0.5649; 0.7525 0.6629 0.5649; 0.9984 0.8692 0.5345; 0.4984 0.8692 0.5345; 0.9475 0.3839 0.5307; 0.4475 0.3839 0.5307; 0.7617 0.0097 0.5237; 0.2617 0.0096 0.5237; 0.2017 0.4995 0.4760; 0.7017 0.4995 0.4760; 0.0184 0.1257 0.4711; 0.5184 0.1257 0.4711; 0.9669 0.6441 0.4660; 0.4669 0.6441 0.4660; 0.2164 0.8429 0.4354; 0.7164 0.8429 0.4354; 0.7924 0.1634 0.4317; 0.2924 0.1634 0.4317; 0.0405 0.3672 0.4008; 0.5405 0.3672 0.4008; 0.9890 0.8808 0.3962; 0.4890 0.8808 0.3962; 0.8046 0.5119 0.3890; 0.3046 0.5119 0.3890; 0.2425 0.9994 0.3427; 0.7425 0.9994 0.3427; 0.0619 0.6234 0.3376; 0.5619 0.6234 0.3376; 0.0062 0.1416 0.3320; 0.5062 0.1416 0.3320; 0.2630 0.3392 0.3025; 0.7631 0.3393 0.3025; 0.8434 0.6497 0.2922; 0.3434 0.6497 0.2922; 0.0907 0.8605 0.2667; 0.5907 0.8605 0.2667; 0.0488 0.3781 0.2613; 0.5488 0.3782 0.2613; 0.8354 0.0133 0.2558; 0.3354 0.0133 0.2558", "Hf": "0.8054 0.9227 0.7243; 0.3054 0.9227 0.7243; 0.0435 0.6242 0.6852; 0.5435 0.6242 0.6852; 0.8426 0.4243 0.6007; 0.3426 0.4243 0.6007; 0.0809 0.1307 0.5456; 0.5809 0.1307 0.5456; 0.8832 0.9213 0.4659; 0.3832 0.9213 0.4659; 0.1223 0.6312 0.4124; 0.6223 0.6312 0.4124; 0.9270 0.4144 0.3322; 0.4270 0.4144 0.3322; 0.1643 0.1218 0.2793; 0.6643 0.1218 0.2793", "Zr": "0.8013 0.3916 0.7232; 0.3013 0.3916 0.7232; 0.0390 0.0985 0.6688; 0.5390 0.0986 0.6688; 0.8424 0.8798 0.5881; 0.3424 0.8798 0.5881; 0.0828 0.5892 0.5349; 0.5828 0.5892 0.5349; 0.8841 0.3802 0.4555; 0.3841 0.3802 0.4555; 0.1228 0.0864 0.4006; 0.6228 0.0864 0.4006; 0.9215 0.8881 0.3142; 0.4215 0.8881 0.3142; 0.1608 0.5871 0.2754; 0.6608 0.5871 0.2754"}}, "run_times": ["a crystal's r²SCAN+rVV10 relaxation in VASP, with steps from PET-MAD (12 atoms): 255 s on 16 vCPUs (AMD EPYC).", "a search of the faces with the learned potential PET-MAD, 6 runs (48 to 96 atoms): 185 to 1,037 s each on 16 vCPUs (AMD EPYC, Intel Xeon).", "a film's r²SCAN+rVV10 relaxation in VASP, with steps from PET-MAD (48 atoms): 394 s on 16 vCPUs (AMD EPYC).", "a film's r²SCAN+rVV10 relaxation in VASP, with steps from PET-MAD (96 atoms): 845 s on 32 vCPUs (AMD EPYC).", "relaxations with the learned potential PET-MAD, 3 runs (48 to 96 atoms): 29 to 35 s each on 8 vCPUs (AMD EPYC, Intel Xeon).", "a film's single points in VASP, in r²SCAN+rVV10, r²SCAN, PBEsol and the LDA, with Bader's charges by critic2 (96 atoms): 2,420 s on 32 vCPUs (AMD EPYC).", "a film's one-shot HSE06 single point in VASP, after one in r²SCAN+rVV10 (96 atoms): 1,703 s on 32 vCPUs (Intel Xeon).", "a crystal's single points in VASP, in r²SCAN+rVV10, r²SCAN, PBEsol and the LDA, with Bader's charges by critic2, 2 runs (12 to 24 atoms): 322 to 419 s each on 16 vCPUs (AMD EPYC).", "a crystal's one-shot HSE06 single point in VASP, after one in r²SCAN+rVV10 (24 atoms): 293 s on 16 vCPUs (AMD EPYC).", "a crystal's one-shot HSE06 single point in VASP, after one in r²SCAN+rVV10 (12 atoms): 210 s on 8 vCPUs (AMD EPYC)."]}